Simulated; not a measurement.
{"formula": "CsRbSn2Sb2", "space_group": "P3m1", "property": "spin–orbit splittings at the band edges", "method": {"name": "r²SCAN with spin–orbit coupling", "program": "dft", "known_error": "In our tests on 11 semiconductors with no atom heavier than tellurium, r²SCAN's split-off energies were typically 5% under the measured ones (in Carrier and Wei, arXiv:cond-mat/0403409), while its gaps are usually too narrow, and its spin splittings have had only one test against measurement (Sakano et al., arXiv:1205.3005)."}, "notes": ["The bands, and so the gap, were made self-consistent with spin–orbit coupling, with no atom moved.", "Coordinates of k are in the reciprocal axes of the conventional cell.", "The remaining notes are on the crystal's structure and ground state.", "With spin–orbit coupling a gap in r²SCAN+rVV10 is usually too narrow, so it needn't be nearer the real one than the gap without."], "caution": "The crystal's structure or ground state is in some doubt; see the notes after the results.", "structure": {"cell": {"a": 4.442, "c": 13.849}, "sites": [["Cs", "1a", 0, 0, 0], ["Rb", "1b", "1/3", "2/3", 0.5002], ["Sn", "1c", "2/3", "1/3", 0.2127], ["Sn", "1c", "2/3", "1/3", 0.6992], ["Sb", "1a", 0, 0, 0.3134], ["Sb", "1b", "1/3", "2/3", 0.7999]], "relaxed_in": "r²SCAN+rVV10", "starting_structure": "a calculated one from the Open Quantum Materials Database"}, "values": {"r²SCAN_gap_without_the_coupling_eV": 0.5, "r²SCAN_gap_with_the_coupling_eV": 0.38, "valence_top_at": "near k = (0.04, 0, 0)", "conduction_bottom_at": "near k = (0.01, 0, 0)", "valence_spin_splitting_meV": 130, "conduction_spin_splitting_meV": 33, "conduction_spin_splitting_coefficient_α_eV_Å": 1.0}, "ground_state": {"method": "r²SCAN+rVV10", "program": "dft", "energy_above_hull_meV_per_atom": 0, "magnetic_order": "none"}, "notes_on_the_results": {"notes": ["Without the coupling, neither edge is a threefold level that lies clear of the other bands, so no split-off energy is given.", "Spins at the valence edge: the band's two branches lie 133 meV apart. The edge lies 0.068 Å⁻¹ from Γ, where time reversal makes them meet, and 88 meV higher than the band there. The mean of the two branches is higher at the edge too, and without the coupling the edge already lies 0.07 Å⁻¹ from Γ. So it has been moved by something besides the splitting, and no linear coefficient describes it. Close to Γ the band's branches part by 2αk, with α of 1.71 eV Å across [0 0 1] and next to nothing along it, which doesn't count as the edge's.", "Spins at the conduction edge: the band's two branches lie 33 meV apart. The edge lies 0.017 Å⁻¹ from Γ, where time reversal makes them meet, and 6.5 meV lower than the band there. Near Γ they part by 2αk, with a linear coefficient α of 1.01 eV Å across [0 0 1] and next to nothing along it. The spins circle round the point at right angles to k, in Rashba's pattern. Their component along any one axis makes up at most 50% of their squared length, with each direction of k weighted by its splitting squared. Rashba's pattern makes up 100% of the spins' squared length, with the same weights.", "The remaining notes are on the crystal's structure and ground state.", "In r²SCAN+rVV10, a gap as narrow as this crystal's is often half the real one, or less."]}, "run_times": {"this_property": ["r²SCAN single point, 2 runs (6 atoms): 10 s (50 k-points) and 13 s (225 k-points) on 4 vCPUs (Intel Xeon).", "r²SCAN single point with band energies, 4 runs (6 atoms, 144 k-points): from 14 s (bands at 5 k-points) to 30 s (bands at 69 k-points) on 4 vCPUs (Intel Xeon), summing to 82 s.", "r²SCAN+SOC single point with band energies (6 atoms, 72 k-points, with a search for the band edges over many further k-points): 10 s on 16 vCPUs (AMD EPYC).", "Together these used 9.7 vCPU-minutes."]}}